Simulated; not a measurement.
{"formula": "Ba2BiSbS5", "space_group": "Cmc2_1", "property": "Seebeck coefficient against doping and temperature", "of": {"carriers": "electrons"}, "method": {"name": "Boltzmann equation at a constant relaxation time, on HSE06's bands with spin–orbit coupling, as our own script fitted them to its levels and r²SCAN's", "program": "The DFT code and BoltzTraP2 26.3.1", "known_error": "In our tests on five undoped semimetals at 300 K, it had the wrong sign in two, and missed the measured coefficients by 8 to 79 μV/K, while it gave another, Fe₂VAl, a false gap of about 1 eV. In later tests with the DFT code on ScAs and WSi₂, whose bands overlap by over 1 eV, it had the right signs, and missed their small coefficients by up to 7 μV/K. In our tests on 16 doped crystals with gaps under 1 eV in r²SCAN, it missed 66 measured coefficients by 20 μV/K in the median, and nine in ten by under 70."}, "notes": ["BoltzTraP2 interpolated the bands from 224 k-points that symmetry leaves distinct, and misses further points near the edges by about 3 meV.", "Each mass is that of one parabolic band with as many electrons and the same conductivity or Seebeck coefficient. Those are of the electrons alone, and count the undoped crystal's own among them.", "The values without an axis are for grains of all orientations side by side.", "While one sign of carrier conducts, the coefficient depends on how the relaxation time changes with energy, and not on its length. The second set of values has scattering in proportion to the density of states, which in doped crystals missed measurements by more, nearly always falling short, and sometimes had the wrong sign.", "Doping only moves the Fermi level in the static crystal's bands, which is crude at 10²¹ per cm³. Phonon drag and polarons are left out, and whether the crystal can be so doped or so heated isn't calculated.", "The remaining notes are on the crystal's structure and ground state.", "Without spin–orbit coupling, the gap in r²SCAN+rVV10 of a compound of Pb, Bi or Po can be far wider than the real one, as it is in PbTe and Bi₂Te₃.", "With spin–orbit coupling a gap in r²SCAN+rVV10 is usually too narrow, so it needn't be nearer the real one than the gap without."], "caution": "Some of these results are doubtful; see the notes after them.", "values": {"net_doping_per_cm3": [1e+18, 1e+19, 1e+20, 1e+21], "seebeck_coefficient_microvolt_per_K": {"300 K": [-328, -224, -78, -35], "600 K": [1, -140, -145, -59], "900 K": [27, -14, -163, -76]}, "seebeck_coefficient_with_scattering_by_density_of_states_microvolt_per_K": {"300 K": [-325, -168, -35, -26], "600 K": [-96, -158, -79, -39], "900 K": [-10, -37, -97, -52]}, "seebeck_coefficient_by_axis_microvolt_per_K": {"a": {"300 K": [-345, -225, -86, -51], "600 K": [-65, -189, -169, -80], "900 K": [-56, -97, -210, -98]}, "b": {"300 K": [-402, -226, -76, 4], "600 K": [-295, -274, -133, -7], "900 K": [-239, -236, -167, -23]}, "c": {"300 K": [-126, -220, -60, -5], "600 K": [270, 138, -99, 1], "900 K": [253, 240, 19, 1]}}, "conductivity_over_relaxation_time_1e18_per_ohm_m_s": {"300 K": [0.059, 0.48, 4.1, 22], "600 K": [0.57, 0.69, 3.6, 22], "900 K": [1.8, 1.8, 3.5, 21]}, "conductivity_over_relaxation_time_by_axis_1e18_per_ohm_m_s": {"a": {"300 K": [0.069, 0.57, 5.0, 46], "600 K": [0.63, 0.82, 4.8, 46], "900 K": [2.2, 2.2, 5.1, 46]}, "b": {"300 K": [0.075, 0.66, 5.5, 16], "600 K": [0.44, 0.75, 4.7, 15], "900 K": [1.2, 1.4, 3.9, 14]}, "c": {"300 K": [0.033, 0.22, 1.7, 3.6], "600 K": [0.64, 0.5, 1.3, 3.3], "900 K": [2.2, 1.9, 1.4, 2.9]}}, "undoped_seebeck_coefficient_microvolt_per_K": {"300 K": -6, "600 K": 22, "900 K": 31}, "undoped_seebeck_coefficient_with_scattering_by_density_of_states_microvolt_per_K": {"300 K": -264, "600 K": -83, "900 K": -6}, "undoped_seebeck_coefficient_by_axis_microvolt_per_K": {"a": {"300 K": -84, "600 K": -44, "900 K": -51}, "b": {"300 K": -447, "600 K": -295, "900 K": -239}, "c": {"300 K": 373, "600 K": 280, "900 K": 254}}, "undoped_conductivity_over_relaxation_time_1e18_per_ohm_m_s": {"300 K": 0.03, "600 K": 0.57, "900 K": 1.8}, "undoped_conductivity_over_relaxation_time_by_axis_1e18_per_ohm_m_s": {"a": {"300 K": 0.032, "600 K": 0.62, "900 K": 2.1}, "b": {"300 K": 0.024, "600 K": 0.42, "900 K": 1.2}, "c": {"300 K": 0.034, "600 K": 0.67, "900 K": 2.2}}, "undoped_carriers_of_each_sign_per_cm3": {"300 K": 3.3e+17, "600 K": 7.1e+18, "900 K": 2.6e+19}, "fermi_level_above_the_conduction_band_bottom_eV": {"300 K": [-0.06, 0.01, 0.12, 0.38], "600 K": [-0.07, -0.04, 0.09, 0.38], "900 K": [-0.07, -0.06, 0.05, 0.37]}, "conductivity_mass_in_electron_masses": {"300 K": [0.56, 0.58, 0.69, 1.3], "600 K": [0.69, 0.69, 0.79, 1.3], "900 K": [0.83, 0.84, 0.9, 1.3]}, "seebeck_mass_in_electron_masses": {"300 K": [0.54, 0.55, 0.58, 1.2], "600 K": [0.6, 0.6, 0.64, 1.0], "900 K": [0.68, 0.68, 0.72, 0.88]}, "highest_power_factor_over_relaxation_time_1e10_W_per_m_K2_s": {"300 K": 3.0, "600 K": 8.4, "900 K": 15}, "doping_at_that_power_factor_per_cm3": {"300 K": 3e+19, "600 K": 6e+20, "900 K": 5e+20}, "seebeck_coefficient_at_that_power_factor_microvolt_per_K": {"300 K": -138, "600 K": -74, "900 K": -113}, "with_a_coefficient_of_at_least_100_microvolt_per_K": {"highest_power_factor_over_relaxation_time_1e10_W_per_m_K2_s": {"600 K": 7.8}, "doping_at_that_power_factor_per_cm3": {"600 K": 3e+20}, "seebeck_coefficient_at_that_power_factor_microvolt_per_K": {"600 K": -101}}, "gap_of_these_bands_eV": 0.22}, "structure": {"cell": {"a": 4.315, "b": 18.139, "c": 12.828}, "sites": [["Ba", "4a", 0, 0.1047, 0], ["Ba", "4a", 0, 0.1341, 0.3746], ["Bi", "4a", 0, 0.2177, 0.6565], ["Sb", "4a", 0, 0.4589, 0.226], ["S", "4a", 0, 0.0631, 0.6121], ["S", "4a", 0, 0.2763, 0.0161], ["S", "4a", 0, 0.329, 0.3052], ["S", "4a", 0, 0.3643, 0.6854], ["S", "4a", 0, 0.4931, 0.9147]], "relaxed_in": "r²SCAN+rVV10", "starting_structure": "a calculated one from the Alexandria database"}, "ground_state": {"method": "r²SCAN+rVV10", "program": "dft", "energy_above_hull_meV_per_atom": 75, "magnetic_order": "none"}, "notes_on_the_results": {"notes": ["The bands are r²SCAN's, corrected by a fit to HSE06's own levels at 36 k-points. Near the edges the fit misses a point that is left out of it by about 1 meV, on average.", "The bands have a gap of 0.22 eV, against next to no gap or overlap in r²SCAN with spin–orbit coupling.", "Within 0.3 eV of their bottom, the conduction bands have minima at a point near k = (0.05, 1, 0) (2 valleys, in one spin–orbit branch) and at the zone-boundary point k = (0, 1, 0.5) (one valley, in one spin–orbit branch, 0.19 eV higher). Here k is in the reciprocal axes of the conventional cell. Valleys with a barrier of under 15 meV between them count as one. Where the coupling parts the spins, a valley that is named for a point may lie beside it.", "The undoped crystal's own electrons and holes change the coefficient by 10 μV/K or more up to 10¹⁸ per cm³ at 300 K, up to 10¹⁹ at 600 K and up to 10²⁰ at 900 K, and the second set's often at heavier doping and lower temperature too. Those values, of which some even have their sign reversed, hang on the gap, and on giving electrons and holes the same relaxation time.", "The undoped values hang on the gap, and the coefficient above all on the assumption that electrons and holes have the same relaxation time. At 600 and 900 K the two sets disagree even in its sign, so the bands alone don't settle it.", "The highest power factor is sought among the dopings of 10¹⁷ to 10²¹ per cm³ that give the coefficient the carriers' own sign, and leave the Fermi level within 0.5 eV of the gap. At 600 K its coefficient is under 100 μV/K in size, so the carriers' own conduction of heat would leave a poor thermoelectric.", "The remaining notes are on the crystal's structure and ground state.", "Spin–orbit coupling takes the ground state's density of states at the Fermi level from 0.00 to 0.03 per eV per atom."]}, "run_times": {"this_property": ["r²SCAN single point, 2 runs (18 atoms): 19 s (20 k-points) and 49 s (80 k-points) on 4 vCPUs (AMD EPYC).", "r²SCAN single point with band energies, 2 runs (18 atoms, 80 k-points): 24 s (bands at 69 k-points) and 40 s (bands at 11 k-points) on 16 vCPUs.", "r²SCAN+SOC single point with band energies, 7 runs (18 atoms, 40 k-points): from 15 s (bands at 5 k-points) to 2.3 min (bands at 55 k-points) on 16 vCPUs, summing to 8.7 min.", "Gaussian-process model of a hybrid's correction to the bands, 3 runs: 1 to 2 s each on 4 vCPUs (Intel Xeon), summing to 4 s.", "HSE06+SOC single point with band energies, 3 runs (18 atoms, 10 k-points, light settings): from 2.6 min (bands at 9 k-points) to 5.2 min (bands at 12 k-points) on 32 vCPUs (Intel Xeon), summing to 10 min.", "BoltzTraP2, band interpolation and Boltzmann transport (18 atoms, 10 bands, 224 irreducible k-points): 4 s on 4 vCPUs (Intel Xeon).", "BoltzTraP2, band interpolation and search for valleys (18 atoms, 10 bands, 224 irreducible k-points): 2 s on 4 vCPUs (Intel Xeon).", "Together these used 8.2 vCPU-hours."]}}